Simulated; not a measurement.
{"material": "amorphous SiO₂/largely crystalline HfO₂ with an oxide layer of 75% Sr and 25% Al", "family": "dipole layers between amorphous silica and largely crystalline hafnia", "design": {"dopant": "Al", "codopant": "Sr", "share": 75}, "added_cations_1e14_per_cm2": {"Al": 1.81, "Sr": 5.44}, "method": "Learned potentials made this structure. NEP89 quenched the two films, and PET-MAD relaxed them, and then, with every mass set to 25 u, melted the middle of the stack at 5000 K, held it at 3200 K for 4.5 ps, cooled it to 1400 K in 9 ps and then to 100 K, and relaxed it. r²SCAN at 500 eV (PAW, Γ point, dipole correction) then relaxed it for up to 12 steps, towards 0.12 eV/Å. Atoms tagged 0 stayed where the potentials put them, and those tagged 2 moved as one body. The undoped stacks' and crystalline oxides' values were calculated beforehand in the DFT code, with the same PAW files. A threshold shift is the vacuum step of a blank, which is the same stack with a layer of HfO₂, less this stack's.", "check_against_measurements": "This method missed its check: for six elements, differences between mean shifts were 0.32 V off, where 0.25 was allowed and predicting no change gives 0.44. That supports a large change's direction, and not its size. The other quantities are unchecked. Measured with Al alone, in other stacks: +40 mV for each 10¹⁴/cm² (Suarez-Segovia et al., IEEE Electron Device Letters), and +0.12 V for 0.56 nm of its oxide (Zheng et al., IEEE Transactions on Electron Devices, 2022). Measured with Sr alone, in other stacks: the most negative of five caps of unknown dose (Kirsch et al., Applied Physics Letters, 2008), whose shifts were 0.25 to 0.6 V in size (Sivasubramani et al., VLSI Symposium 2007).", "limits": "There is no silicon channel, gate metal or fixed charge, and the layer was put at the interface by hand. The potentials have no explicit long-range electrostatics. PET-MAD's energies favour large dipoles more than r²SCAN's do, so it probably exaggerates differences between layers. The slab's free faces can set its gap. The melt's height is fixed by an assumed volume for each oxide, which the added thickness mostly repeats.", "note": "This is one small glass. Its step scatters from glass to glass by 0.6 to 1.2 V, depending on the layer, so only the mean of many is a prediction. A state's shares are as the DFT code divides it among the atoms, and another division would give other shares.", "zero_of_the_shifts": "The blank only adds HfO₂ to HfO₂, which should shift nothing, yet its vacuum step lies 0.26 ± 0.05 V from that of the stack with no layer, for an unknown cause. So the zero of these shifts is unsure by about that much, and those from the blank were mostly more negative than the measured ones.", "threshold_shift_of_all_cells_V": {"mean": -0.864, "standard_error": 0.083, "cells": 128, "mean_from_the_stack_with_no_layer": -0.599}, "r2SCAN": {"vacuum_step_hafnia_less_silica_eV": -2.009, "slab_gap_eV": 3.194, "highest_filled_state_shares": {"Si": 0.04, "O": 0.94, "Hf": 0.0, "Sr": 0.01, "Al": 0.0}, "lowest_empty_state_shares": {"Si": 0.0, "O": 0.45, "Hf": 0.55, "Sr": 0.0, "Al": 0.0}, "threshold_shift_V": 0.393, "largest_force_left_eV_per_angstrom": 0.083, "dopants": {"Al": {"effective_coordination_number": 3.92, "oxygen_bond_angstrom": 1.784, "share_of_its_oxygens_on_Si": 0.25, "share_of_its_oxygens_on_Hf": 0.75}, "Sr": {"effective_coordination_number": 5.16, "oxygen_bond_angstrom": 2.558, "share_of_its_oxygens_on_Si": 0.61, "share_of_its_oxygens_on_Hf": 0.61}}, "Si_O_Si_bridges": 41, "oxygens_on_one_Si": 14, "O_O_bonds": 0}, "structure_from_the_learned_potentials": {"cell_angstrom": [10.5, 10.5, 29.0], "elements": "Si O Si O O O O O O Si O O O O Si Si O Si O Si O O O O Si O Si Si O O Si O O Si Si Si O O O Si O Si O O O Si Si Si Si O O O O O O O O O O O Si Si O O Si O O Si O O O O Hf O O O O O O O O O O O Hf Hf Hf O Hf O O O O O Hf Hf O O Hf O Hf O O O Hf O O O O Hf Hf O O Hf O O O O Hf Hf O O Hf Hf O O Hf O O Hf O O O Hf Hf O O O Hf O Hf O Hf O Sr O Sr O Sr O Sr Al Sr O O Sr O Al O O O", "tags": "11101010110010101110000110000110000010011010110111100110111000100001110011112122211211121222111221212222121122212221211121121112211112211221222211111111111111111", "positions_angstrom": [[4.906, 9.584, 11.85], [10.418, 0.761, 10.251], [1.337, 7.479, 10.368], [9.895, 1.526, 6.246], [6.546, 2.431, 11.964], [2.95, 8.216, 5.524], [6.26, 9.219, 12.538], [3.954, 6.67, 8.949], [8.517, 3.682, 12.987], [9.078, 2.246, 13.579], [7.539, 0.433, 5.477], [5.524, 9.154, 5.449], [1.67, 7.128, 15.389], [8.316, 4.594, 7.889], [9.24, 0.166, 11.148], [4.426, 3.384, 8.772], [1.514, 4.42, 15.561], [7.172, 4.922, 9.0], [1.898, 2.238, 10.681], [0.412, 2.685, 6.789], [1.203, 8.597, 7.435], [1.874, 0.763, 8.413], [1.94, 2.366, 6.373], [7.025, 6.426, 9.428], [0.021, 8.264, 12.888], [10.326, 4.081, 6.224], [7.068, 9.426, 5.919], [8.041, 10.284, 8.519], [0.317, 2.795, 8.418], [4.967, 8.966, 10.293], [0.476, 3.183, 15.361], [9.375, 7.399, 7.469], [2.1, 6.208, 7.018], [9.219, 7.242, 5.852], [4.06, 9.236, 6.178], [2.875, 1.327, 7.223], [0.238, 2.521, 13.845], [3.12, 4.274, 8.443], [8.546, 5.795, 5.527], [7.333, 3.858, 11.838], [4.489, 0.749, 11.852], [1.636, 7.568, 6.245], [9.695, 9.308, 11.896], [5.764, 4.244, 8.418], [7.776, 4.076, 10.328], [4.938, 2.326, 11.756], [8.265, 1.59, 6.354], [3.971, 8.287, 9.197], [1.495, 5.873, 16.388], [4.569, 2.986, 10.346], [7.961, 10.242, 10.165], [0.289, 7.352, 5.319], [3.415, 0.221, 6.18], [9.386, 7.303, 13.439], [2.496, 8.529, 9.911], [9.588, 9.929, 8.183], [6.422, 5.122, 12.352], [3.583, 8.993, 12.612], [8.978, 1.196, 12.359], [7.849, 1.303, 7.933], [10.303, 8.498, 8.233], [2.657, 5.803, 8.493], [1.575, 6.037, 9.683], [7.112, 9.356, 7.551], [8.732, 4.411, 6.346], [4.313, 8.902, 7.73], [8.168, 8.371, 5.318], [1.03, 1.734, 9.468], [1.108, 7.417, 11.958], [10.431, 8.021, 9.759], [4.19, 2.051, 7.869], [7.878, 3.098, 5.853], [3.144, 8.115, 14.368], [0.22, 6.145, 17.295], [0.19, 5.378, 19.915], [10.289, 8.431, 19.04], [0.674, 4.204, 23.681], [7.593, 0.42, 20.004], [4.176, 4.205, 23.681], [0.675, 9.454, 23.682], [9.427, 1.795, 21.672], [2.194, 2.911, 18.917], [0.542, 1.869, 16.317], [7.675, 9.453, 23.681], [9.333, 6.749, 18.664], [4.741, 5.757, 16.142], [5.919, 7.245, 19.529], [4.177, 9.453, 23.682], [2.511, 0.984, 19.259], [5.926, 9.771, 21.862], [5.924, 1.798, 21.672], [9.427, 9.77, 21.861], [4.354, 3.911, 16.921], [5.956, 5.965, 17.846], [8.964, 2.173, 16.94], [2.425, 8.303, 23.252], [4.172, 7.013, 23.619], [5.194, 3.344, 19.408], [9.426, 3.054, 23.254], [8.488, 7.456, 16.834], [4.176, 5.638, 22.151], [7.678, 4.204, 23.682], [7.678, 7.012, 23.622], [4.177, 1.764, 23.629], [9.636, 3.525, 19.902], [2.425, 4.522, 21.863], [3.212, 9.879, 15.359], [2.815, 5.858, 17.401], [9.427, 4.518, 21.859], [5.926, 3.053, 23.255], [9.427, 8.302, 23.253], [4.415, 7.759, 15.989], [0.676, 7.012, 23.626], [4.177, 0.391, 22.156], [2.42, 7.049, 21.668], [7.71, 3.264, 20.206], [0.677, 1.763, 23.628], [4.038, 6.052, 14.122], [6.922, 4.272, 18.691], [3.548, 4.297, 18.697], [2.428, 1.801, 21.674], [6.288, 9.768, 16.667], [9.419, 10.276, 19.377], [2.426, 3.055, 23.256], [4.193, 5.835, 19.962], [8.882, 4.239, 18.124], [5.91, 1.461, 19.407], [5.927, 4.521, 21.864], [5.927, 7.046, 21.67], [4.338, 9.589, 17.082], [7.645, 5.89, 19.86], [0.774, 0.288, 20.072], [7.553, 8.393, 18.99], [7.677, 0.388, 22.154], [0.675, 5.64, 22.152], [9.762, 1.824, 18.794], [4.589, 1.046, 17.794], [7.676, 1.762, 23.624], [0.677, 0.39, 22.155], [8.95, 10.346, 17.371], [7.678, 5.637, 22.152], [9.429, 7.046, 21.67], [5.926, 8.303, 23.252], [2.427, 9.774, 21.865], [2.229, 7.684, 19.341], [7.034, 2.388, 17.656], [1.97, 0.79, 12.488], [4.242, 0.517, 20.126], [7.545, 7.627, 11.329], [4.571, 8.428, 18.768], [8.464, 5.818, 14.981], [5.107, 4.795, 13.479], [5.59, 2.108, 15.683], [6.07, 4.713, 15.03], [9.521, 3.79, 15.739], [0.727, 9.767, 16.18], [1.002, 9.168, 13.825], [7.703, 8.981, 17.264], [8.329, 1.689, 14.923], [4.384, 3.186, 13.06], [2.375, 9.93, 18.012]]}, "structure_after_r2SCAN": {"cell_angstrom": [10.5, 10.5, 29.0], "elements": "Si O Si O O O O O O Si O O O O Si Si O Si O Si O O O O Si O Si Si O O Si O O Si Si Si O O O Si O Si O O O Si Si Si Si O O O O O O O O O O O Si Si O O Si O O Si O O O O Hf O O O O O O O O O O O Hf Hf Hf O Hf O O O O O Hf Hf O O Hf O Hf O O O Hf O O O O Hf Hf O O Hf O O O O Hf Hf O O Hf Hf O O Hf O O Hf O O O Hf Hf O O O Hf O Hf O Hf O Sr O Sr O Sr O Sr Al Sr O O Sr O Al O O O", "tags": "11101010110010101110000110000110000010011010110111100110111000100001110011112122211211121222111221212222121122212221211121121112211112211221222211111111111111111", "positions_angstrom": [[4.792, 9.575, 11.852], [10.405, 0.747, 10.254], [1.324, 7.462, 10.358], [9.895, 1.526, 6.246], [6.414, 2.416, 11.962], [2.95, 8.216, 5.524], [6.111, 9.217, 12.607], [3.954, 6.67, 8.949], [8.367, 3.678, 12.937], [8.861, 2.208, 13.497], [7.539, 0.433, 5.477], [5.524, 9.154, 5.449], [1.303, 6.998, 15.155], [8.316, 4.594, 7.889], [9.18, 0.162, 11.092], [4.426, 3.384, 8.772], [1.2, 4.321, 15.502], [7.163, 4.922, 8.984], [1.875, 2.221, 10.693], [0.412, 2.685, 6.789], [1.203, 8.597, 7.435], [1.874, 0.763, 8.413], [1.94, 2.366, 6.373], [7.018, 6.422, 9.416], [-0.154, 8.198, 12.783], [10.326, 4.081, 6.224], [7.068, 9.426, 5.919], [8.041, 10.284, 8.519], [0.317, 2.795, 8.418], [4.945, 8.954, 10.299], [0.17, 3.083, 15.326], [9.375, 7.399, 7.469], [2.1, 6.208, 7.018], [9.219, 7.242, 5.852], [4.06, 9.236, 6.178], [2.875, 1.327, 7.223], [0.013, 2.412, 13.81], [3.12, 4.274, 8.443], [8.546, 5.795, 5.527], [7.191, 3.846, 11.789], [4.375, 0.728, 11.83], [1.636, 7.568, 6.245], [9.574, 9.281, 11.817], [5.764, 4.244, 8.418], [7.699, 4.032, 10.301], [4.813, 2.298, 11.732], [8.265, 1.59, 6.354], [3.958, 8.283, 9.186], [1.089, 5.821, 16.226], [4.511, 2.994, 10.337], [7.893, 10.239, 10.138], [0.289, 7.352, 5.319], [3.415, 0.221, 6.18], [9.193, 7.227, 13.26], [2.479, 8.512, 9.899], [9.588, 9.929, 8.183], [6.254, 5.101, 12.269], [3.422, 8.995, 12.518], [8.816, 1.182, 12.263], [7.849, 1.303, 7.933], [10.303, 8.498, 8.233], [2.657, 5.803, 8.493], [1.58, 6.018, 9.693], [7.112, 9.356, 7.551], [8.732, 4.411, 6.346], [4.313, 8.902, 7.73], [8.168, 8.371, 5.318], [1.022, 1.731, 9.465], [1.052, 7.401, 11.953], [10.426, 8.007, 9.75], [4.19, 2.051, 7.869], [7.878, 3.098, 5.853], [2.768, 8.095, 14.19], [-0.233, 6.093, 17.063], [-0.319, 5.336, 19.715], [9.861, 8.373, 18.819], [0.157, 4.166, 23.464], [7.079, 0.367, 19.797], [3.658, 4.166, 23.464], [0.158, 9.415, 23.465], [8.91, 1.757, 21.455], [1.724, 2.902, 18.711], [0.178, 1.785, 16.301], [7.158, 9.414, 23.464], [8.886, 6.695, 18.474], [4.332, 5.746, 15.953], [5.467, 7.22, 19.329], [3.659, 9.415, 23.464], [1.991, 0.971, 19.053], [5.409, 9.732, 21.645], [5.406, 1.759, 21.455], [8.909, 9.732, 21.644], [3.912, 3.911, 16.708], [5.506, 5.972, 17.657], [8.524, 2.113, 16.772], [1.907, 8.264, 23.035], [3.655, 6.975, 23.402], [4.716, 3.335, 19.165], [8.909, 3.015, 23.037], [8.043, 7.396, 16.641], [3.659, 5.6, 21.934], [7.16, 4.166, 23.465], [7.161, 6.973, 23.405], [3.66, 1.725, 23.411], [9.106, 3.476, 19.708], [1.908, 4.484, 21.646], [2.857, 9.911, 15.157], [2.377, 5.876, 17.267], [8.909, 4.479, 21.642], [5.409, 3.015, 23.038], [8.909, 8.264, 23.036], [3.932, 7.733, 15.858], [0.158, 6.973, 23.408], [3.66, 0.353, 21.939], [1.902, 7.01, 21.451], [7.174, 3.21, 19.968], [0.159, 1.724, 23.41], [3.772, 6.056, 13.909], [6.439, 4.242, 18.434], [3.073, 4.283, 18.486], [1.91, 1.762, 21.456], [5.863, 9.714, 16.468], [8.909, 10.191, 19.182], [1.908, 3.017, 23.039], [3.713, 5.82, 19.761], [8.407, 4.208, 17.928], [5.425, 1.453, 19.198], [5.41, 4.482, 21.646], [5.409, 7.008, 21.453], [3.916, 9.589, 16.892], [7.155, 5.834, 19.668], [0.276, 0.23, 19.857], [7.152, 8.352, 18.798], [7.16, 0.35, 21.937], [0.158, 5.602, 21.935], [9.236, 1.762, 18.649], [4.169, 1.035, 17.573], [7.158, 1.723, 23.407], [0.16, 0.352, 21.938], [8.512, 10.286, 17.175], [7.161, 5.599, 21.935], [8.912, 7.008, 21.453], [5.408, 8.265, 23.034], [1.91, 9.736, 21.647], [1.81, 7.704, 19.152], [6.584, 2.352, 17.422], [1.831, 0.743, 12.476], [3.724, 0.528, 19.91], [7.395, 7.676, 11.294], [4.155, 8.443, 18.606], [8.185, 5.772, 14.82], [4.893, 4.809, 13.347], [5.133, 2.062, 15.464], [5.769, 4.737, 14.935], [9.202, 3.706, 15.616], [0.293, 9.708, 16.049], [0.776, 9.122, 13.75], [7.268, 8.921, 17.051], [8.034, 1.607, 14.769], [4.219, 3.154, 13.017], [1.945, 9.902, 17.817]]}, "run_times": ["melt and quench of 2 cells with the learned potential PET-MAD, 64 runs (161 atoms): 2,512 to 5,317 s each on 4 vCPUs (AMD EPYC, Intel Xeon).", "r²SCAN relaxation, 128 runs (161 atoms): 124 to 1,238 s each on 16 vCPUs (AMD EPYC, Intel Xeon).", "HSE06 single point, 4 runs (161 atoms): 548 to 778 s each on 16 vCPUs (AMD EPYC, Intel Xeon)."]}